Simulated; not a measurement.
{"formula": "SrReF6", "space_group": "R-3", "property": "refractive index and optical absorption", "method": {"name": "r²SCAN by independent particles, moved to HSE06's gap, without excitons, local fields, phonons or spin–orbit coupling", "program": "dft", "known_error": "We have no test on magnets, and in our tests on 54 other crystals with direct gaps over 1.2 eV, it missed the refractive index measured below the gap by 3% on average."}, "notes": ["In a magnet one shift for all transitions is crude, and those within an ion's own shell, which colour many such crystals, are missing. If p, d or f levels of Re form a band edge, spin–orbit coupling mixes them, which can brighten a weak or forbidden transition, though not one that parity forbids.", "Spin–orbit coupling, which is left out, may change the gap and this spectrum.", "The onsets share the error of HSE06's gap. In our one test on a magnet of a 4d or 5d metal HSE06's gap was about 2 eV wider than the measured one, and in 44 magnetic insulators of 3d metals it missed by 0.7 eV on average.", "The remaining notes are on the crystal's structure and ground state.", "With spin–orbit coupling a gap in r²SCAN is usually too narrow, so it needn't be nearer the real one than the gap without.", "The magnetic orders were compared without spin–orbit coupling, which is strong on Re, and can change which is lowest.", "r²SCAN can choose the wrong magnetic order, or give one to a crystal that really has none."], "caution": "The crystal's structure or ground state is in some doubt; see the notes after the results.", "structure": {"cell": {"a": 5.548, "c": 15.622}, "sites": [["Sr", "3a", 0, 0, 0], ["Re", "3b", 0, 0, 0.5], ["F", "18f", 0.0143, 0.2918, 0.5741]], "relaxed_in": "r²SCAN", "starting_structure": "a calculated one from the Alexandria database"}, "values": {"refractive_index_at_long_wavelengths": 1.47, "electronic_permittivity": 2.17, "refractive_index_at_589_nm": 1.48, "refractive_index_at_589_nm_by_polarisation": {"across c": 1.48, "along c": 1.49}, "birefringence_at_long_wavelengths": 0.012, "birefringence_at_589_nm": 0.013, "abbe_number": 70, "onset_of_direct_absorption_at_1_per_μm_eV": 4.28, "onset_above_band_gap_eV": 0.03, "onset_of_direct_absorption_at_10_per_μm_eV": 8.44, "direct_absorption_at_589_nm_per_μm": 0, "efficiency_of_an_ideal_solar_cell_0.5_μm_thick_by_direct_absorption_percent": 0.0}, "ground_state": {"method": "r²SCAN", "program": "dft", "energy_above_hull_meV_per_atom": 0, "magnetic_order": "antiferromagnetic", "kind_of_order_is_decided_in_this_method": false}, "notes_on_the_results": {"notes": ["Every transition is moved up by 1.49 eV, which makes the least direct gap 4.25 eV, as in HSE06. That is also its band gap.", "The transition across r²SCAN's least direct gap is forbidden or nearly so: its Kane energy 2|p|²/m is under 0.01 eV. No transition at that point up to 3.0 eV higher has a mean Kane energy of 1 eV.", "The polarisations' onsets lie close together: their spread, from where one reaches 1 per μm to where all do, is 0.05 eV.", "Up to 11 eV, the mean ε₂, smoothed by 0.1 eV, has a peak of 4.3 at 8.7 eV.", "The remaining notes are on the crystal's structure and ground state.", "The magnetic order is undecided, since the lowest states are too close to rank with confidence.", "The gap depends on the order: in r²SCAN and on the same k-points, another state, with a net moment of 3.0 μB per formula unit, has a gap that is 0.07 eV narrower.", "Without a U, the gap in r²SCAN of a compound with moments on an open d shell can be several times too narrow."]}, "run_times": {"this_property": ["HSE06 single point with band energies (16 atoms, 32 k-points, bands at 1 k-point, spin-polarised): 39 s on 16 vCPUs (Intel Xeon).", "r²SCAN single point with independent-particle optics (16 atoms, 196 k-points, 143 bands, k·p interpolation between the k-points, spin-polarised): 46 s on 16 vCPUs (Intel Xeon).", "r²SCAN single point with independent-particle optics (16 atoms, 196 k-points, 1 k-point for the optics, 48 empty bands, spin-polarised): 28 s on 16 vCPUs (Intel Xeon).", "Together these used 30 vCPU-minutes."]}}